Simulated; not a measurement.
{"formula": "C32H20Cl4F6N4NiS2", "space_group": "P-1", "property": "electric field gradients and quadrupole couplings", "method": {"name": "r²SCAN+rVV10", "program": "our DFT code", "known_error": "In our tests on 74 crystals, 83 quadrupole couplings of various elements lay typically 10% from the measured ones, and within 25% four times in five, though small ones can be far off."}, "notes": ["The gradients are for atoms at rest. Vzz is the tensor's principal value of largest size. A coupling is the size of eQVzz/h, for the isotope's tabulated quadrupole moment Q (Stone, IAEA, INDC(NDS)-0833, 2021). A site's number counts its element's sites in the structure's order.", "The gradient at Ni is less sure than the known error says. In our repeats of gradients over 0.3 × 10²¹ V/m² that passed our other checks, our DFT code's and VASP's sizes differed by over a quarter at 17 of 48 sites of Ni and 12 of 44 of Ir, against 4% of all others.", "Our tests had no ²H, and no ¹⁴N in a molecule. Where water or a CH₃, NH₃ or NH₄ group turns, a measured coupling is an average, and can be far smaller.", "The remaining notes are on the crystal's structure and ground state.", "In a crystal of molecules, the gap in r²SCAN+rVV10 was typically 35 to 45% narrower than by G₀W₀ in our tests."], "caution": "Some of these results are doubtful; see the notes after them.", "values": {"sites": {"N1": {"Vzz_1e21_V_per_m2": -7.97, "asymmetry": 0.22, "isotope": "14N", "quadrupole_coupling_size_MHz": 3.94, "highest_NQR_line_MHz": 3.17}, "N2": {"Vzz_1e21_V_per_m2": -7.75, "asymmetry": 0.21, "isotope": "14N", "quadrupole_coupling_size_MHz": 3.83, "highest_NQR_line_MHz": 3.08}, "H1": {"Vzz_1e21_V_per_m2": 2.86, "asymmetry": 0.05, "isotope": "2H", "quadrupole_coupling_size_MHz": 0.197, "highest_NQR_line_MHz": 0.151}, "H2": {"Vzz_1e21_V_per_m2": 2.81, "asymmetry": 0.06, "isotope": "2H", "quadrupole_coupling_size_MHz": 0.194, "highest_NQR_line_MHz": 0.149}, "H3": {"Vzz_1e21_V_per_m2": 2.85, "asymmetry": 0.08, "isotope": "2H", "quadrupole_coupling_size_MHz": 0.197, "highest_NQR_line_MHz": 0.152}, "H4": {"Vzz_1e21_V_per_m2": 2.62, "asymmetry": 0.04, "isotope": "2H", "quadrupole_coupling_size_MHz": 0.181, "highest_NQR_line_MHz": 0.137}, "H5": {"Vzz_1e21_V_per_m2": 2.75, "asymmetry": 0.05, "isotope": "2H", "quadrupole_coupling_size_MHz": 0.19, "highest_NQR_line_MHz": 0.145}, "H6": {"Vzz_1e21_V_per_m2": 2.82, "asymmetry": 0.04, "isotope": "2H", "quadrupole_coupling_size_MHz": 0.195, "highest_NQR_line_MHz": 0.148}, "H7": {"Vzz_1e21_V_per_m2": 2.85, "asymmetry": 0.07, "isotope": "2H", "quadrupole_coupling_size_MHz": 0.197, "highest_NQR_line_MHz": 0.151}, "H8": {"Vzz_1e21_V_per_m2": 2.63, "asymmetry": 0.04, "isotope": "2H", "quadrupole_coupling_size_MHz": 0.182, "highest_NQR_line_MHz": 0.138}, "H9": {"Vzz_1e21_V_per_m2": 2.74, "asymmetry": 0.06, "isotope": "2H", "quadrupole_coupling_size_MHz": 0.189, "highest_NQR_line_MHz": 0.145}, "H10": {"Vzz_1e21_V_per_m2": 2.82, "asymmetry": 0.03, "isotope": "2H", "quadrupole_coupling_size_MHz": 0.195, "highest_NQR_line_MHz": 0.147}, "Ni": {"Vzz_1e21_V_per_m2": -3.85, "asymmetry": 0.09, "isotope": "61Ni", "quadrupole_coupling_size_MHz": 15.1, "highest_NQR_line_MHz": 7.55}, "C1": {"Vzz_1e21_V_per_m2": -5.61, "asymmetry": 0.09}, "C2": {"Vzz_1e21_V_per_m2": 3.55, "asymmetry": 0.07}, "C3": {"Vzz_1e21_V_per_m2": 3.17, "asymmetry": 0.14}, "C4": {"Vzz_1e21_V_per_m2": 2.87, "asymmetry": 0.18}, "C5": {"Vzz_1e21_V_per_m2": -5.09, "asymmetry": 0.74}, "C6": {"Vzz_1e21_V_per_m2": -5.61, "asymmetry": 0.1}, "C7": {"Vzz_1e21_V_per_m2": 3.46, "asymmetry": 0.36}, "C8": {"Vzz_1e21_V_per_m2": 2.53, "asymmetry": 0.42}, "C9": {"Vzz_1e21_V_per_m2": 3.53, "asymmetry": 0.39}, "C10": {"Vzz_1e21_V_per_m2": 3.3, "asymmetry": 0.18}, "C11": {"Vzz_1e21_V_per_m2": -2.77, "asymmetry": 0.92}, "C12": {"Vzz_1e21_V_per_m2": 2.78, "asymmetry": 0.2}, "C13": {"Vzz_1e21_V_per_m2": -2.02, "asymmetry": 0.06}, "C14": {"Vzz_1e21_V_per_m2": 2.42, "asymmetry": 0.47}, "C15": {"Vzz_1e21_V_per_m2": 2.91, "asymmetry": 0.94}, "C16": {"Vzz_1e21_V_per_m2": 3.61, "asymmetry": 0.07}, "S": {"Vzz_1e21_V_per_m2": -17.2, "asymmetry": 0.23, "isotope": "33S", "quadrupole_coupling_size_MHz": 28.9, "highest_NQR_line_MHz": 14.6}, "Cl1": {"Vzz_1e21_V_per_m2": 35.3, "asymmetry": 0.07, "Vzz_axis": "towards a neighbouring C", "isotope": "35Cl", "quadrupole_coupling_size_MHz": 69.7, "highest_NQR_line_MHz": 34.9}, "Cl2": {"Vzz_1e21_V_per_m2": 36.8, "asymmetry": 0.11, "Vzz_axis": "towards a neighbouring C", "isotope": "35Cl", "quadrupole_coupling_size_MHz": 72.7, "highest_NQR_line_MHz": 36.4}, "F1": {"Vzz_1e21_V_per_m2": 27.6, "asymmetry": 0.06}, "F2": {"Vzz_1e21_V_per_m2": 27.8, "asymmetry": 0.04}, "F3": {"Vzz_1e21_V_per_m2": 27.9, "asymmetry": 0.05}}}, "structure": {"cell": {"a": 7.367, "b": 10.616, "c": 11.862, "alpha": 102.68, "beta": 102.99, "gamma": 107.93}, "sites": [["N", "2i", 0.0734, 0.7448, 0.0294], ["N", "2i", 0.351, 0.1643, 0.227], ["H", "2i", 0.0056, 0.8341, 0.2908], ["H", "2i", 0.1143, 0.6925, 0.4082], ["H", "2i", 0.1311, 0.0915, 0.3776], ["H", "2i", 0.1667, 0.6862, 0.8607], ["H", "2i", 0.2248, 0.5838, 0.1039], ["H", "2i", 0.266, 0.3828, 0.1676], ["H", "2i", 0.2881, 0.3389, 0.4946], ["H", "2i", 0.3708, 0.6676, 0.8056], ["H", "2i", 0.3671, 0.8074, 0.6169], ["H", "2i", 0.5049, 0.4215, 0.3647], ["Ni", "1a", 0, 0, 0], ["C", "2i", 0.0405, 0.8423, 0.0165], ["C", "2i", 0.1087, 0.8856, 0.3826], ["C", "2i", 0.1712, 0.8046, 0.4486], ["C", "2i", 0.1784, 0.03, 0.4311], ["C", "2i", 0.2148, 0.6196, 0.8008], ["C", "2i", 0.2138, 0.102, 0.139], ["C", "2i", 0.3097, 0.8668, 0.5651], ["C", "2i", 0.3138, 0.0944, 0.5483], ["C", "2i", 0.3321, 0.5995, 0.1898], ["C", "2i", 0.3557, 0.4881, 0.2268], ["C", "2i", 0.3757, 0.0099, 0.6116], ["C", "2i", 0.3923, 0.3551, 0.5821], ["C", "2i", 0.3999, 0.0863, 0.8571], ["C", "2i", 0.4119, 0.2418, 0.6167], ["C", "2i", 0.451, 0.7316, 0.2692], ["C", "2i", 0.4911, 0.5109, 0.3391], ["S", "2i", 0.4376, 0.8887, 0.2466], ["Cl", "2i", 0.0646, 0.5839, 0.648], ["Cl", "2i", 0.1813, 0.4668, 0.8444], ["F", "2i", 0.2225, 0.0891, 0.8064], ["F", "2i", 0.3755, 0.964, 0.8738], ["F", "2i", 0.4921, 0.1875, 0.9612]], "relaxed_in": "r²SCAN+rVV10", "starting_structure": "a measured one from the Crystallography Open Database"}, "ground_state": {"method": "r²SCAN+rVV10", "program": "our DFT code", "energy_above_hull_meV_per_atom": 405, "magnetic_order": "none"}, "notes_on_the_results": {"notes": ["By Löwdin's projections, Cl1's p orbital along the axis of Vzz holds 1.28 electrons, and the two across it 1.95 each on average; Cl2's p orbital along the axis of Vzz holds 1.26 electrons, and the two across it 1.95 each on average. These counts move charge from anions to cations, so they compare only between sites with like neighbours, and to about 0.03 electron. In our tests such counts followed large changes of a gradient, but not always those of about 10%.", "Where the asymmetry is near 1, Vzz's sign and axis say little."]}, "run_times": {"this_property": ["Our DFT code, r²SCAN+rVV10 single point with electric field gradients (69 atoms, 60 k-points): 28 s on 16 vCPUs (AMD EPYC).", "Our DFT code, r²SCAN+rVV10 single point (69 atoms, 60 k-points): 1.7 min on 16 vCPUs (Intel Xeon).", "Together these used 34 vCPU-minutes."]}}